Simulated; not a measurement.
{"formula": "BiGaCrO5", "space_group": "C2/c", "property": "Bader charges", "method": {"name": "r²SCAN+U (U = 1 eV on Cr), with Bader's analysis of the density", "program": "our DFT code", "known_error": "In our tests on over 100 crystals, our DFT code's and VASP's mean charges of an element differed by 0.01 e in the median, and by about 0.3 e at most, in perchlorates, where our DFT code's match a calculation with all the electrons."}, "notes": ["Sites are numbered by element in the order of the structure's list, and are given only where an element's atoms differ by 0.05 e or more.", "A Bader charge is not an oxidation state: in a salt it's usually smaller, and in an alloy it also counts how the atoms share the space.", "Our own script averages the atoms' charges, and gives any maximum of the density on a bond between two like atoms of a non-metal or metalloid to those atoms.", "Electrons between the atoms, as in an electride, count as an atom's unless the density has a maximum there.", "The values leave out spin–orbit coupling.", "The remaining notes are on the crystal's structure and ground state.", "r²SCAN+U can choose the wrong magnetic order, or give one to a crystal that really has none."], "caution": "The crystal's structure or ground state is in some doubt; see the notes after the results.", "values": {"mean_charges_e": {"Bi": 2.05, "Ga": 1.92, "Cr": 2.06, "O": -1.21}, "charges_of_unlike_sites_e": {"O1": -1.05, "O2": -1.24, "O3": -1.25}, "mean_basin_volumes_Å3": {"Bi": 17.2, "Ga": 8.6, "Cr": 6.9, "O": 12.7}}, "structure": {"cell": {"a": 6.667, "b": 8.931, "c": 7.068, "beta": 113.49}, "sites": [["Bi", "4e", 0, 0.3291, 0.25], ["Ga", "4e", 0, 0.6826, 0.25], ["Cr", "4a", 0, 0, 0], ["O", "4e", 0, 0.0615, 0.25], ["O", "8f", 0.1028, 0.2049, 0.5923], ["O", "8f", 0.193, 0.4512, 0.9254]], "relaxed_in": "r²SCAN+U (U = 1 eV on Cr)", "starting_structure": "a calculated one from the Alexandria database"}, "ground_state": {"method": "r²SCAN+U", "program": "our DFT code", "energy_above_hull_meV_per_atom": 92, "magnetic_order": "ferromagnetic"}, "notes_on_the_results": {"notes": ["The remaining notes are on the crystal's structure and ground state.", "The crystal comes out as a metal with its U, which suits insulators: a U favours moments, and an order of charges or orbitals that would open a gap can be missed."]}, "run_times": {"this_property": ["Our DFT code, r²SCAN+U single point with Bader charges (16 atoms, 504 k-points, spin-polarised): 62 s on 16 vCPUs (AMD EPYC)."]}}